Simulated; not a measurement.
{"material": "amorphous Al₀.₉Mg₀.₁O₁.₄₅ on SiGe", "family": "amorphous insulators on silicon, germanium and other cubic channels", "design": {"channel": "SiGe", "host": "Al", "guest": "Mg", "share": 0.1, "nitrogen": 0}, "what": "one cell of amorphous Al₀.₉Mg₀.₁O₁.₄₅", "formula": "Al46Mg5O74", "method": "Quenched from the melt with the learned potential PET-MAD, which also gave the vibrations, and relaxed with its cell in r²SCAN (our DFT code). The gap with vibrations is from one snapshot, so its difference from the gap at rest is noisy. A gap is at Γ. It passes over one filled level for every 20 anions, and up to as many empty ones that are spread over fewer than ten atoms. Our DFT code is version 0.2.0, and VASP is version 6.6.1, in our patched build r10. PET-MAD gives forces in two ways, as the gradient of its energy and by a quicker direct prediction, which needn't agree with it. This cell was quenched with the gradient, and the glasses in the method's own check against measurements with the direct forces. The optical permittivity is from r²SCAN in VASP.", "check_against_measurements": {"summary": "This method failed its check, against internal photoemission from one group on 12 channels and photoemission from seven groups on silicon. Between channels, a change in the insulator's conduction edge over the channel's valence edge was 0.68 eV off (root mean square), where 0.5 was allowed and predicting no change gives 0.70. A change of insulator was 0.69 eV off for electrons, against 0.64, and 0.87 for holes, against 0.92. Without silica, both were about twice as far off as predicting no change. Against internal photoemission, the conduction edges of insulators other than silica lay 0.5 eV too low on silicon, on average, and 0.5 eV too high on germanium. Barriers for holes were 0.7 eV too high on average, and Al₂O₃'s and HfO₂'s on silicon 0.9 to 2.3 eV too high. Nine of the alloy channels weren't compared, SiGe among them. The channel's gap, which the barrier for electrons subtracts, is unchecked, as are the density, the permittivity and the bonds.", "properties": {}}, "caveats": ["By our own rule, a cell is partly crystallised if its cations' strongest Bragg peak is over half a perfect crystal's. Glassy ones have 0.15 to 0.4 of it, and some lie between.", "The hybrid's gaps of these glasses can miss those of real films by about 2 eV either way. Silica's is 9.9 eV against a measured 8.9 (Afanas'ev and Stesmans, 2000)."], "quench_ps": 14.7, "partly_crystallised": false, "density_g_cm3": 2.973, "optical_permittivity_zz": 2.697, "gap_ev": {"r2scan": 4.445, "hse06": 5.512, "dielectric_dependent_pbe0": 7.475, "dielectric_dependent_pbe0_with_vibrations": 7.242}, "cations": {"Al": {"anions_around": 4.348, "median_bond_angstrom": 1.783}, "Mg": {"anions_around": 4.6, "median_bond_angstrom": 2.059}}, "largest_force_left_ev_angstrom": 0.025, "structure_from_learned_potential": {"lattice_angstrom": [[11.242, 0.0, 0.0], [0.0, 11.242, 0.0], [0.0, 0.0, 11.242]], "sites_fractional": [["O", 0.444, 0.0495, 0.3318], ["O", 0.1803, 0.9328, 0.128], ["O", 0.9929, 0.0395, 0.9898], ["O", 0.3286, 0.3425, 0.1811], ["Al", 0.3391, 0.1273, 0.8783], ["Al", 0.965, 0.042, 0.3467], ["Al", 0.9147, 0.7764, 0.3308], ["Al", 0.7899, 0.7353, 0.0842], ["O", 0.9714, 0.5234, 0.1525], ["O", 0.9688, 0.5164, 0.6732], ["Al", 0.0116, 0.1882, 0.6479], ["Al", 0.4465, 0.961, 0.655], ["Al", 0.573, 0.8908, 0.0885], ["O", 0.8513, 0.8788, 0.066], ["O", 0.8109, 0.9668, 0.8203], ["O", 0.0688, 0.1713, 0.8003], ["O", 0.6975, 0.3027, 0.4786], ["Al", 0.5993, 0.7568, 0.7613], ["Al", 0.0733, 0.7086, 0.6072], ["Al", 0.8767, 0.5507, 0.2798], ["O", 0.2757, 0.471, 0.3491], ["Al", 0.9254, 0.4617, 0.0029], ["Al", 0.571, 0.5806, 0.2914], ["Al", 0.8051, 0.997, 0.9712], ["O", 0.4769, 0.8685, 0.4923], ["Al", 0.2467, 0.3145, 0.3185], ["Al", 0.7559, 0.5671, 0.8695], ["Al", 0.3255, 0.5067, 0.2003], ["O", 0.5993, 0.9279, 0.2395], ["O", 0.6906, 0.0708, 0.4101], ["O", 0.8615, 0.2265, 0.6575], ["O", 0.0571, 0.898, 0.8033], ["O", 0.2387, 0.23, 0.9622], ["Al", 0.3564, 0.7236, 0.7998], ["O", 0.4754, 0.5483, 0.1715], ["Mg", 0.7024, 0.3338, 0.1723], ["O", 0.9175, 0.4277, 0.3891], ["O", 0.0317, 0.0374, 0.6075], ["Al", 0.3345, 0.417, 0.7833], ["Mg", 0.9231, 0.9248, 0.6906], ["O", 0.5933, 0.9062, 0.708], ["O", 0.9578, 0.0589, 0.1937], ["O", 0.3142, 0.2393, 0.4439], ["Al", 0.5018, 0.2016, 0.7131], ["Al", 0.0101, 0.9151, 0.1047], ["Al", 0.0739, 0.5263, 0.7825], ["Al", 0.2594, 0.2881, 0.5896], ["O", 0.1051, 0.2745, 0.2897], ["Al", 0.6141, 0.1606, 0.0218], ["O", 0.7798, 0.0179, 0.5984], ["O", 0.1724, 0.4055, 0.8038], ["O", 0.3001, 0.0103, 0.5503], ["O", 0.224, 0.5927, 0.1285], ["O", 0.1102, 0.2781, 0.5755], ["O", 0.7073, 0.7836, 0.5012], ["O", 0.8199, 0.699, 0.2318], ["O", 0.3641, 0.6558, 0.5068], ["O", 0.6405, 0.0015, 0.0006], ["Al", 0.2882, 0.8949, 0.0206], ["O", 0.8773, 0.9156, 0.3916], ["Al", 0.7034, 0.4506, 0.4511], ["Al", 0.5956, 0.0767, 0.2887], ["Al", 0.114, 0.2902, 0.8951], ["O", 0.2438, 0.008, 0.9135], ["O", 0.7478, 0.6905, 0.7673], ["O", 0.6376, 0.7516, 0.0673], ["O", 0.9978, 0.3084, 0.9983], ["Al", 0.7418, 0.9346, 0.4704], ["O", 0.4928, 0.7512, 0.8728], ["O", 0.1596, 0.8215, 0.5405], ["O", 0.4364, 0.0611, 0.7795], ["O", 0.3967, 0.4067, 0.9393], ["O", 0.789, 0.546, 0.5419], ["O", 0.6475, 0.1656, 0.7746], ["Al", 0.5518, 0.7214, 0.4892], ["O", 0.1258, 0.674, 0.754], ["O", 0.5329, 0.7267, 0.3291], ["O", 0.4499, 0.1697, 0.9916], ["Al", 0.9558, 0.5212, 0.5154], ["Al", 0.0829, 0.6172, 0.0778], ["O", 0.9261, 0.7639, 0.6151], ["O", 0.9401, 0.6421, 0.4009], ["Al", 0.7861, 0.6879, 0.6083], ["O", 0.0475, 0.542, 0.9378], ["O", 0.9121, 0.1714, 0.4184], ["O", 0.5162, 0.3671, 0.7437], ["O", 0.2617, 0.7741, 0.9186], ["Mg", 0.5141, 0.6447, 0.0133], ["Al", 0.1755, 0.8923, 0.2789], ["Al", 0.1483, 0.9784, 0.5299], ["O", 0.3636, 0.5715, 0.7668], ["Al", 0.0923, 0.0317, 0.8714], ["Al", 0.6952, 0.0215, 0.7335], ["Al", 0.9577, 0.2924, 0.3225], ["Al", 0.1099, 0.773, 0.8755], ["O", 0.1167, 0.5807, 0.5218], ["O", 0.7971, 0.1568, 0.9906], ["O", 0.3308, 0.2484, 0.7316], ["Al", 0.3215, 0.8084, 0.5176], ["Al", 0.4608, 0.8772, 0.3169], ["O", 0.8688, 0.2868, 0.1909], ["O", 0.5003, 0.1171, 0.5776], ["Al", 0.3934, 0.1059, 0.4647], ["O", 0.6317, 0.3197, 0.9985], ["O", 0.3563, 0.8277, 0.6807], ["O", 0.5642, 0.5318, 0.4461], ["Mg", 0.4704, 0.5282, 0.6202], ["O", 0.1165, 0.0037, 0.378], ["Al", 0.9292, 0.1804, 0.0837], ["Al", 0.2619, 0.5402, 0.4886], ["O", 0.4189, 0.8752, 0.1], ["O", 0.7132, 0.4896, 0.2806], ["O", 0.0488, 0.7634, 0.0201], ["Al", 0.7812, 0.1777, 0.5179], ["O", 0.6168, 0.1832, 0.1815], ["O", 0.3049, 0.8412, 0.3475], ["Al", 0.3594, 0.2912, 0.0393], ["Al", 0.5502, 0.4032, 0.8966], ["Mg", 0.7929, 0.2614, 0.8222], ["O", 0.8292, 0.4264, 0.8755], ["O", 0.5674, 0.6685, 0.6368], ["O", 0.8278, 0.6097, 0.0003], ["O", 0.0363, 0.8221, 0.2462], ["O", 0.3181, 0.433, 0.5937], ["O", 0.6069, 0.5442, 0.9039]]}, "structure_after_r2scan": {"lattice_angstrom": [[11.573, 0.176, -0.093], [0.176, 11.191, 0.151], [-0.093, 0.151, 10.987]], "sites_fractional": [["O", 0.4397, 0.0563, 0.3236], ["O", 0.181, 0.9257, 0.1249], ["O", 0.0049, 0.0377, 0.986], ["O", 0.3269, 0.345, 0.1827], ["Al", 0.3415, 0.1313, 0.8735], ["Al", 0.968, 0.0428, 0.3466], ["Al", 0.9198, 0.777, 0.3298], ["Al", 0.7894, 0.7368, 0.0832], ["O", 0.9704, 0.5232, 0.1621], ["O", 0.9568, 0.5221, 0.6812], ["Al", 0.0158, 0.1926, 0.6465], ["Al", 0.4467, 0.9634, 0.6534], ["Al", 0.5735, 0.8927, 0.0918], ["O", 0.8541, 0.8785, 0.0672], ["O", 0.8072, 0.9545, 0.8231], ["O", 0.082, 0.174, 0.797], ["O", 0.703, 0.3002, 0.4824], ["Al", 0.5989, 0.7513, 0.7569], ["Al", 0.0749, 0.7121, 0.607], ["Al", 0.8712, 0.5533, 0.2856], ["O", 0.2621, 0.4728, 0.3476], ["Al", 0.9257, 0.4483, 0.0157], ["Al", 0.5628, 0.5765, 0.3], ["Al", 0.7968, 0.9959, 0.9726], ["O", 0.4716, 0.8757, 0.4896], ["Al", 0.2364, 0.3183, 0.3142], ["Al", 0.7547, 0.5589, 0.8744], ["Al", 0.3222, 0.5089, 0.2001], ["O", 0.5969, 0.9299, 0.2447], ["O", 0.693, 0.0722, 0.4105], ["O", 0.8688, 0.2252, 0.6605], ["O", 0.0706, 0.9024, 0.8003], ["O", 0.2426, 0.2298, 0.9658], ["Al", 0.3625, 0.7243, 0.8016], ["O", 0.4681, 0.5528, 0.1755], ["Mg", 0.7045, 0.3323, 0.1673], ["O", 0.9192, 0.4265, 0.3915], ["O", 0.0336, 0.0418, 0.6037], ["Al", 0.3293, 0.4215, 0.7769], ["Mg", 0.9289, 0.9299, 0.6971], ["O", 0.5948, 0.9042, 0.7021], ["O", 0.9585, 0.0571, 0.1908], ["O", 0.3044, 0.2416, 0.4429], ["Al", 0.5057, 0.1988, 0.7082], ["Al", 0.012, 0.911, 0.0989], ["Al", 0.0665, 0.5283, 0.7885], ["Al", 0.2533, 0.287, 0.5913], ["O", 0.101, 0.2753, 0.2817], ["Al", 0.6025, 0.1611, 0.0253], ["O", 0.79, 0.0184, 0.5998], ["O", 0.1721, 0.4115, 0.8052], ["O", 0.2961, 0.0155, 0.55], ["O", 0.2178, 0.5902, 0.1226], ["O", 0.1068, 0.2874, 0.5727], ["O", 0.7172, 0.7914, 0.508], ["O", 0.8225, 0.7041, 0.2346], ["O", 0.346, 0.6507, 0.5057], ["O", 0.6394, 0.0051, 0.0036], ["Al", 0.2933, 0.8941, 0.0244], ["O", 0.8843, 0.9168, 0.3907], ["Al", 0.6983, 0.4488, 0.4566], ["Al", 0.5908, 0.0786, 0.2945], ["Al", 0.1199, 0.2909, 0.8955], ["O", 0.2542, 0.0093, 0.9121], ["O", 0.7438, 0.6826, 0.7643], ["O", 0.6397, 0.7549, 0.068], ["O", 0.0062, 0.301, 0.9978], ["Al", 0.7549, 0.9388, 0.4688], ["O", 0.4966, 0.7509, 0.8725], ["O", 0.1631, 0.8215, 0.5415], ["O", 0.4434, 0.0611, 0.7817], ["O", 0.397, 0.4061, 0.9366], ["O", 0.7845, 0.5468, 0.5393], ["O", 0.6515, 0.1605, 0.7624], ["Al", 0.5698, 0.75, 0.4911], ["O", 0.1234, 0.6713, 0.7588], ["O", 0.5358, 0.7267, 0.3356], ["O", 0.4477, 0.1682, 0.9955], ["Al", 0.9556, 0.5164, 0.5199], ["Al", 0.0758, 0.6121, 0.0806], ["O", 0.9313, 0.7692, 0.6209], ["O", 0.9369, 0.6431, 0.4097], ["Al", 0.8028, 0.6844, 0.6123], ["O", 0.0372, 0.534, 0.9444], ["O", 0.9117, 0.1734, 0.4124], ["O", 0.5109, 0.3613, 0.7373], ["O", 0.2687, 0.7741, 0.9214], ["Mg", 0.5238, 0.6426, 0.0163], ["Al", 0.1732, 0.8893, 0.2798], ["Al", 0.1504, 0.9798, 0.532], ["O", 0.3666, 0.5742, 0.7644], ["Al", 0.1051, 0.0332, 0.8715], ["Al", 0.6968, 0.0141, 0.7288], ["Al", 0.958, 0.2964, 0.315], ["Al", 0.12, 0.7736, 0.8768], ["O", 0.109, 0.5763, 0.5304], ["O", 0.8054, 0.1523, 0.9857], ["O", 0.3265, 0.2461, 0.7358], ["Al", 0.3231, 0.8051, 0.5168], ["Al", 0.453, 0.8816, 0.3046], ["O", 0.871, 0.2961, 0.1766], ["O", 0.4924, 0.1167, 0.5712], ["Al", 0.3851, 0.1073, 0.4586], ["O", 0.6294, 0.3126, 0.9878], ["O", 0.3597, 0.8307, 0.6801], ["O", 0.5542, 0.508, 0.4463], ["Mg", 0.4613, 0.5358, 0.604], ["O", 0.1159, 0.0027, 0.3757], ["Al", 0.9356, 0.175, 0.075], ["Al", 0.249, 0.5392, 0.4895], ["O", 0.4221, 0.8779, 0.1133], ["O", 0.711, 0.4952, 0.2834], ["O", 0.049, 0.761, 0.0163], ["Al", 0.7898, 0.1774, 0.5204], ["O", 0.6166, 0.1865, 0.1847], ["O", 0.3054, 0.8441, 0.3457], ["Al", 0.3587, 0.2917, 0.0404], ["Al", 0.5441, 0.4035, 0.8888], ["Mg", 0.7894, 0.2576, 0.8232], ["O", 0.8275, 0.4179, 0.8872], ["O", 0.5578, 0.6724, 0.6287], ["O", 0.8216, 0.6069, 0.0058], ["O", 0.0401, 0.8183, 0.2474], ["O", 0.3103, 0.4311, 0.5977], ["O", 0.6078, 0.5396, 0.9029]]}, "run_times": ["r²SCAN and HSE06 on the channel's crystal in our DFT code (8 atoms): 40 s on 16 vCPUs (AMD EPYC).", "melt and quench of the insulator on the channel with PET-MAD, 10 runs (251 atoms): 583 to 1,662 s each on 16 vCPUs (AMD EPYC, Intel Xeon).", "r²SCAN relaxation of the stack in our DFT code, 10 runs (251 atoms): 136 to 243 s each on 16 vCPUs (AMD EPYC, Intel Xeon).", "melt, quench and vibrations of the glass with PET-MAD, on its energy's gradient, 6 runs (125 atoms): 2,507 to 2,859 s each on 4 vCPUs (Intel Xeon).", "r²SCAN relaxation of the glass in our DFT code, 6 runs (125 atoms): 58 to 301 s each on 16 vCPUs (AMD EPYC, Intel Xeon).", "levels of the glass in our DFT code, once with HSE06 and twice with dielectric-dependent PBE0, 6 runs (125 atoms): 125 to 426 s each on 16 vCPUs (AMD EPYC, Intel Xeon)."]}